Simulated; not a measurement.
{"formula": "La4MgIn2", "space_group": "R-3m", "property": "plasma frequency and Fermi velocity", "method": {"name": "r²SCAN", "program": "The DFT code and BoltzTraP2 26.3.1", "known_error": "In our tests on 28 metals, its plasma frequencies missed the measured ones by 13% in the median and were mostly too high, most of all in the magnets Fe and FeSn, at 1.7 and 2.6 times the measured."}, "notes": ["BoltzTraP2 interpolated the bands from 981 irreducible k-points. The sums over the Fermi surface are at 300 K, without spin–orbit coupling. The plasma frequency is Drude's, unscreened. All electrons are taken to have one mean free path λ, which isn't calculated. Correlations that make electrons heavier are left out.", "These are the figures of the magnetic order that is given, and can change much with that order."], "caution": "The crystal's structure or ground state is in some doubt; see the notes after the results.", "values": {"plasma_frequency_eV": 1.34, "rms_fermi_velocity_1e5_m_per_s": 1.98, "resistivity_times_mean_free_path_1e-16_ohm_m2": 58.5, "lowest_plasma_frequency_eV": 0.88, "highest_plasma_frequency_eV": 1.52, "resistivity_times_mean_free_path_along_best_axis_1e-16_ohm_m2": 46.7, "resistivity_times_mean_free_path_along_worst_axis_1e-16_ohm_m2": 118}, "structure": {"cell": {"a": 5.534, "c": 26.524}, "sites": [["La", "6c", 0, 0, 0.132], ["La", "6c", 0, 0, 0.3854], ["Mg", "3a", 0, 0, 0], ["In", "6c", 0, 0, 0.2574]], "relaxed_in": "r²SCAN", "starting_structure": "a calculated one from the Alexandria database"}, "ground_state": {"method": "r²SCAN", "program": "dft", "energy_above_hull_meV_per_atom": 72, "magnetic_order": "antiferromagnetic", "kind_of_order_is_decided_in_this_method": false}, "notes_on_the_results": {"notes": ["The plasma frequency is 1.52 eV in the ab plane and 0.88 along c, with a root mean square of 1.34. On their own k-mesh, these sums have 0.59 states per eV and atom at the Fermi level.", "The resistivity times λ is 46.7 × 10⁻¹⁶ Ω m² in the ab plane and 118 along c, with a harmonic mean of 58.5.", "The remaining notes are on the crystal's structure and ground state.", "The magnetic order is undecided, since the lowest states are too close to rank with confidence. DFT often gives a metal weak moments that the real one lacks, so this one's may not be real."]}, "run_times": {"this_property": ["r²SCAN single point with band energies, 10 runs (14 atoms, 196 k-points, spin-polarised): from 18 s (bands at 21 k-points) to 5.7 min (bands at 320 k-points) on 16 vCPUs, summing to 25 min.", "BoltzTraP2, band interpolation and Boltzmann transport, 5 runs (14 atoms): from 3 s (20 bands, 21 irreducible k-points) to 10 s (22 bands, 981 irreducible k-points) on 4 vCPUs (Intel Xeon), summing to 25 s.", "Together these used 6.7 vCPU-hours."]}}